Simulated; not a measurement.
{"what": "the Si 2p, Hf 4f and O 1s XPS lines at a defect", "defect": "a vacancy of O", "place": "0.6 Å into the amorphous SiO₂ from interface 2, the first interface of SiO₂ with HfO₂", "stack": "HfO₂/SiO₂ on Si(110)", "series": ["XPS lines: the O vacancy in a stack of HfO₂/SiO₂ on Si(110), by its depth at interface 2, the first interface of SiO₂ with HfO₂"], "model": "The clean cell has 290 atoms and is 10.9 × 11.5 Å in the plane. It repeats 15 Å of Si, 5 Å of amorphous SiO₂, 10 Å of amorphous HfO₂ and 5 Å of amorphous SiO₂, with no vacuum. The cell is a periodic stack of 15 Å of Si(110), at its own r²SCAN lattice in the plane, and 10 Å of amorphous HfO₂, of about 8.9 g/cm³, with 5 Å of amorphous SiO₂ between them on each side. The channel's two faces have 20 Si–O and 4 Si–H bonds. The film has just enough oxygen to close every shell. The learned potentials NEP89 and PET-MAD melted the film and cooled it over about 160 ps, with restraints that kept the faces' chosen bonds, the layers and a small dipole, and kept it from crystallising. It was chosen from several such quenches for a clean gap and a weak field in the channel, in r²SCAN. r²SCAN made and undid 24 defects in it, to let it settle, and relaxed its atoms and its period. A real interface has many local structures, and this is only one model.", "method": "XPS binding energies by ΔSCF in VASP 6.6.1, with plane waves to 420 eV and PAW potentials, in the screened hybrid HSE06, the meta-GGA r²SCAN and the GGA PBEsol, each self-consistent. A binding energy is the total energy with one core electron taken from one atom, less the ground state's, with the atoms held. The valence electrons relax about the hole. The hole is spherical and has no spin, and the other core electrons are frozen, so there are no multiplets, spin–orbit splittings, satellites or widths. The structures were relaxed beforehand in our DFT code's HSE06. The runs have the one k-point (¼, ¼, ¼). The electron leaves the cell, and the hole's periodic images are removed by this study's own solution of Komsa and Pasquarello's model, with the layers' calculated optical permittivities. That leaves a lone hole at its nearest interface, with the thick layer on each side going on for ever, and with any layer of under 8.5 Å between them as it is. No layer has free carriers. The defect has the lowest form that a search found near its site, from starts that were built by rule or proposed by learned potentials. It's named as it was built, and its bonds show what it became. Only a few of the added and near atoms have a hole. Most near ones were picked for a bond to an added atom or for the largest change of their potential in our DFT code, so they aren't typical. Each charge has the spin that a search for lower electronic states found in our DFT code, and keeps it with the hole. Of the charges that stayed at the defect, those given are up to three that HSE06 has lowest as the Fermi level crosses the gap of Si, with the one at its top, and the neutral one of a bare O vacancy. None under −4 was tried, and those over +4 only for some impurities and added protons. The defect's own images are removed by that model too, with static permittivities, and its cell is lined up with the clean stack at the far atoms. The PAW files are H, Hf_sv_GW, O and Si_GW. VASP's warning from BRMIX comes once, as a charged cell's run starts from neutral atoms' densities, and is harmless there. Where mixing didn't settle, a run went on by direct minimisation, and any error from FEXCP is that first try's.", "known_errors": "Against measurements, this study's HSE06 values (r²SCAN's at metals) were off on average by 0.32 eV (28.4%) in 55 shifts of atoms at interfaces or defects (with the right sign in 50 of the 51 of 0.3 eV or more), 0.33 eV (12.1%) in 16 shifts between layers (with the right sign in 16 of the 16 of 0.3 eV or more) and 0.42 eV (42% of a typical shift of 1 eV) in 38 lines counted from another element's or from a metal's Fermi level. Our marks are 25% with nine right signs in ten for each of the first two groups, and 0.5 eV for the third. By those, the first misses. Without GeO₂'s values, whose miss led us to change Ge's PAW file, the first group was 0.29 eV (26.6%) off, and the first misses. 49 more measured values have no calculated one. A measured peak's assignment to a bonding is itself often inferred, and some were measured on another shell, as Ga's and Ge's 3d. Of the shifts in the first two groups, Si's 36 were 0.20 eV (10.8%) off; O's 12 were 0.50 eV (32.1%) off. As a test of the frozen core, HSE06's shifts between gas molecules were set against all-electron ΔSCF in PySCF: Si 2p was, on average over 5 shifts, 0.26 eV (12%) too large; Hf 4f was, on average over 3 shifts, 0.29 eV (21%) too large; O 1s was, on average over 15 shifts, 0.02 eV (1%) off. In r²SCAN, a cell of twice the area moved six shifts in three clean stacks by up to 0.04 eV (4% of a shift of 1 eV), and a 4 × 4 mesh of k-points by up to 0.01. A shift between two layers includes this model's interface dipole. Its error can only be judged from the band offsets, which have the functional's own error too. In our DFT code's HSE06 its barrier for holes from Si into amorphous SiO₂, as a mean over its interfaces, is 0.91 eV (20%) under the median of 4 laboratories' measurements. In our DFT code's HSE06 its barrier for holes from amorphous HfO₂ into amorphous SiO₂, as a mean over its interfaces, is 0.26 eV (25%) under the median of 2 laboratories' measurements. Over this study's defects the size checks average 0.02, 0.03 and 0.07 eV at charges 0, ±1 and ±2 (about 9, 3 and 6% of the initial-state changes), though far-reaching forms have none. At ±3 and ±4, where few have one, the correction for the defect's images averages 0.4 eV (25%). No higher charge has one, so those are the least sure. ", "notes": ["With the defect in charge +2, 5 bonds beyond the defect's own atoms have formed or broken, so the changes include a rearrangement of the stack.", "A hole and its periodic images can pull an empty level under the filled ones, and the lowest state then has electrons in that level, which sudden photoemission need not put there. Where that happened or was likely, or the run didn't settle, the value is instead that of the state which direct minimisation reaches from the ground state's orbitals, with no empty bands, of which VASP warns. That is so in HSE06, r²SCAN and PBEsol for Hf260 in the clean stack, Hf265 in the clean stack, Hf255 in the clean stack, Hf283 in the clean stack, Hf283 in charge +2 and Hf283 in charge 0, and in r²SCAN and PBEsol for O161 in charge +2 and O242 in charge +2."], "conventions": "A shift is positive where the binding energy is higher, and counts from a layer's mean line in the clean stack: Si 2p from that of the Si, Hf 4f from that of the amorphous HfO₂ and O 1s from that of the amorphous SiO₂ between interfaces 1 and 2. A mean line is that of the layer's regular inner atoms, with their mean initial state and the mean screening of up to three of them. A shift's initial-state part is that of the core's Kohn–Sham level in the ground state, and its final-state part is the rest, which comes from how the hole is screened. Each binding energy is calculated as a difference from the same line in a gas, and put on an absolute scale by the measured Si 2p at 107.3 eV in SiH₄ (as given in Ozaki, arXiv:1607.05544, 2016) and O 1s at 539.9 eV in H₂O (as given in Huang, J. Chem. Theory Comput., 20, 7990, 2024). A shift uses no measured value. The valence edge of Si is its bulk's, at the layer's middle in the clean stack, in each functional's own bands, and a crystal's includes spin–orbit coupling. Its distance from this cell's last filled level is our DFT code's, with r²SCAN's for PBEsol. A measurement from the Fermi level is higher by that level's height over the edge. An IAO charge is an atom's charge in our DFT code's intrinsic atomic orbitals, in HSE06, without the hole. Atoms keep their numbers in the clean stack. A depth counts from the plane that divides two layers, which an interface's own atoms can lie on either side of. Interface 1 is the upper (110) face of Si under SiO₂. Interface 2 is the first interface of SiO₂ with HfO₂. Interface 3 is the second interface of SiO₂ with HfO₂. Interface 4 is the lower (110) face of Si under SiO₂. Added atoms follow the last. A change is an atom's binding energy with the defect, less its own in the clean stack. Places in Å count from the defect's centre, with z across the layers. A size check is what a cell of twice the area, relaxed again, would add to a line's initial-state part, going by the potential at that atom in our DFT code's HSE06. The values don't include it.", "mean_lines_of_the_clean_stack": [{"line": "Si 2p", "layer": "Si", "inner_atoms": 48, "of_which_a_hole_counts_in_the_mean": 1, "shift_eV": "the zero", "Si 2p binding energy from the valence edge of Si, eV": {"HSE06": 99.12, "r²SCAN": 99.26, "PBEsol": 99.57}, "standard_deviation_of_their_initial_state_shifts_in_PBEsol_eV": 0.06, "slope_of_the_layer's_initial_state_shifts_along_z_in_PBEsol_eV_per_nm": 0.02, "part of the line that is screening by the other layers, in the continuum model, eV": 0.03}, {"line": "Si 2p", "layer": "amorphous SiO₂ between interfaces 1 and 2", "inner_atoms": 9, "of_which_a_hole_counts_in_the_mean": 3, "shift_eV": {"HSE06": 3.37, "r²SCAN": 3.46, "PBEsol": 3.07}, "Si 2p binding energy from the valence edge of Si, eV": {"HSE06": 102.49, "r²SCAN": 102.73, "PBEsol": 102.64}, "standard_deviation_of_their_initial_state_shifts_in_PBEsol_eV": 0.2, "slope_of_the_layer's_initial_state_shifts_along_z_in_PBEsol_eV_per_nm": 0.42, "part of the line that is screening by the other layers, in the continuum model, eV": -0.66}, {"line": "O 1s", "layer": "amorphous SiO₂ between interfaces 1 and 2", "inner_atoms": 19, "of_which_a_hole_counts_in_the_mean": 3, "shift_eV": "the zero", "O 1s binding energy from the valence edge of Si, eV": {"HSE06": 531.88, "r²SCAN": 532.19, "PBEsol": 532.32}, "standard_deviation_of_their_initial_state_shifts_in_PBEsol_eV": 0.23, "slope_of_the_layer's_initial_state_shifts_along_z_in_PBEsol_eV_per_nm": 0.42, "part of the line that is screening by the other layers, in the continuum model, eV": -0.62}, {"line": "Hf 4f", "layer": "amorphous HfO₂", "inner_atoms": 14, "of_which_a_hole_counts_in_the_mean": 3, "shift_eV": "the zero", "Hf 4f binding energy from the valence edge of Si, less that of gaseous HfF₄ from the vacuum, eV": {"HSE06": -8.82, "r²SCAN": -8.5, "PBEsol": -8.36}, "standard_deviation_of_their_initial_state_shifts_in_PBEsol_eV": 0.22, "slope_of_the_layer's_initial_state_shifts_along_z_in_PBEsol_eV_per_nm": -0.18, "part of the line that is screening by the other layers, in the continuum model, eV": 0.01}, {"line": "O 1s", "layer": "amorphous HfO₂", "inner_atoms": 29, "of_which_a_hole_counts_in_the_mean": 3, "shift_eV": {"HSE06": -1.73, "r²SCAN": -1.76, "PBEsol": -1.64}, "O 1s binding energy from the valence edge of Si, eV": {"HSE06": 530.15, "r²SCAN": 530.42, "PBEsol": 530.68}, "standard_deviation_of_their_initial_state_shifts_in_PBEsol_eV": 0.32, "slope_of_the_layer's_initial_state_shifts_along_z_in_PBEsol_eV_per_nm": -0.18, "part of the line that is screening by the other layers, in the continuum model, eV": 0.01}, {"line": "Si 2p", "layer": "amorphous SiO₂ between interfaces 3 and 4", "inner_atoms": 11, "of_which_a_hole_counts_in_the_mean": 3, "shift_eV": {"HSE06": 3.28, "r²SCAN": 3.4, "PBEsol": 3.05}, "Si 2p binding energy from the valence edge of Si, eV": {"HSE06": 102.41, "r²SCAN": 102.66, "PBEsol": 102.62}, "standard_deviation_of_their_initial_state_shifts_in_PBEsol_eV": 0.23, "slope_of_the_layer's_initial_state_shifts_along_z_in_PBEsol_eV_per_nm": 0.2, "part of the line that is screening by the other layers, in the continuum model, eV": -0.57}, {"line": "O 1s", "layer": "amorphous SiO₂ between interfaces 3 and 4", "inner_atoms": 14, "of_which_a_hole_counts_in_the_mean": 3, "shift_eV": {"HSE06": -0.12, "r²SCAN": -0.11, "PBEsol": -0.07}, "O 1s binding energy from the valence edge of Si, eV": {"HSE06": 531.76, "r²SCAN": 532.08, "PBEsol": 532.25}, "standard_deviation_of_their_initial_state_shifts_in_PBEsol_eV": 0.2, "slope_of_the_layer's_initial_state_shifts_along_z_in_PBEsol_eV_per_nm": 0.2, "part of the line that is screening by the other layers, in the continuum model, eV": -0.55}], "the_same_atoms_in_the_clean_stack": [{"atom": "Si228", "place": "1.2 Å into the amorphous SiO₂ from interface 2", "bonds_angstrom": {"O189": 1.591, "O164": 1.601, "O286": 1.624, "O281": 1.646}, "iao_charge": 1.77, "Si 2p shift, eV": {"HSE06": 3.5, "r²SCAN": 3.58, "PBEsol": 3.19}, "parts_of_PBEsol's_shift_eV": {"initial_state": 1.26, "final_state": 1.93}}, {"atom": "Hf283", "place": "1.4 Å into the amorphous HfO₂ from interface 2", "bonds_angstrom": {"O250": 1.978, "O146": 1.981, "O242": 2.034, "O210": 2.216, "O286": 2.254, "O281": 2.279}, "iao_charge": 1.57, "Hf 4f shift, eV": {"HSE06": 0.41, "r²SCAN": 0.39, "PBEsol": 0.37}, "parts_of_PBEsol's_shift_eV": {"initial_state": 0.34, "final_state": 0.03}}, {"atom": "O161", "place": "2.0 Å into the amorphous SiO₂ from interface 2", "bonds_angstrom": {"Si277": 1.621, "Hf278": 1.954}, "bond_angles_degrees": [143], "iao_charge": -0.84, "O 1s shift, eV": {"HSE06": -1.04, "r²SCAN": -1.03, "PBEsol": -0.98}, "parts_of_PBEsol's_shift_eV": {"initial_state": -0.36, "final_state": -0.62}}, {"atom": "O242", "place": "1.5 Å into the amorphous HfO₂ from interface 2", "bonds_angstrom": {"Hf274": 1.991, "Hf283": 2.034, "Hf275": 2.049}, "bond_angles_degrees": [104, 106, 118], "iao_charge": -0.71, "O 1s shift, eV": {"HSE06": -1.59, "r²SCAN": -1.67, "PBEsol": -1.52}, "parts_of_PBEsol's_shift_eV": {"initial_state": -0.49, "final_state": -1.03}}], "with_the_defect": [{"charge": "+2", "net_spin_moment_mu_B": 0, "Fermi levels at which our DFT code's HSE06 has it lowest of the charges that stayed at the defect, in eV over the valence edge of Si where that layer comes nearest, in a gap of 1.13 eV": [0.0, 0.96], "place": "0.6 Å into the amorphous SiO₂ from interface 2", "new_bonds_angstrom": {"O126–Hf283": 2.7, "O135–Hf282": 2.3, "O150–Hf238": 2.64, "O160–Hf282": 2.5, "O161–Si228": 1.68, "Hf218–O251": 2.66, "O250–Hf253": 2.82}, "atoms_with_a_hole": [{"atom": "Si228", "which": "2.8 Å from the defect's centre", "place": "1.5 Å into the amorphous SiO₂ from interface 2", "bonds_angstrom": {"O164": 1.581, "O189": 1.583, "O281": 1.627, "O161": 1.681}, "iao_charge": 1.78, "Si 2p shift, eV": {"HSE06": 4.67, "r²SCAN": 4.7, "PBEsol": 4.2}, "parts_of_PBEsol's_shift_eV": {"initial_state": 2.25, "final_state": 1.95}, "change_eV": {"HSE06": 1.16, "r²SCAN": 1.12, "PBEsol": 1.01}, "parts_of_PBEsol's_change_eV": {"initial_state": 0.99, "final_state": 0.02}}, {"atom": "Hf283", "which": "2.3 Å from the defect's centre", "place": "1.4 Å into the amorphous HfO₂ from interface 2", "bonds_angstrom": {"O250": 1.937, "O242": 2.014, "O146": 2.017, "O210": 2.145, "O281": 2.188, "O126": 2.696}, "iao_charge": 1.59, "Hf 4f shift, eV": {"HSE06": 1.09, "r²SCAN": 1.02, "PBEsol": 0.95}, "parts_of_PBEsol's_shift_eV": {"initial_state": 0.92, "final_state": 0.03}, "change_eV": {"HSE06": 0.69, "r²SCAN": 0.63, "PBEsol": 0.58}, "parts_of_PBEsol's_change_eV": {"initial_state": 0.58, "final_state": 0.0}}, {"atom": "O161", "which": "4.4 Å from the defect's centre", "place": "1.9 Å into the amorphous SiO₂ from interface 2", "bonds_angstrom": {"Si228": 1.681, "Si277": 1.749, "Hf278": 2.199}, "bond_angles_degrees": [101, 126, 128], "iao_charge": -0.86, "O 1s shift, eV": {"HSE06": 1.82, "r²SCAN": 1.72, "PBEsol": 1.6}, "parts_of_PBEsol's_shift_eV": {"initial_state": 1.98, "final_state": -0.38}, "change_eV": {"HSE06": 2.86, "r²SCAN": 2.74, "PBEsol": 2.58}, "parts_of_PBEsol's_change_eV": {"initial_state": 2.34, "final_state": 0.24}}, {"atom": "O242", "which": "1.7 Å from the defect's centre", "place": "0.8 Å into the amorphous HfO₂ from interface 2", "bonds_angstrom": {"Hf283": 2.014, "Hf275": 2.02, "Hf274": 2.15}, "bond_angles_degrees": [99, 101, 158], "iao_charge": -0.75, "O 1s shift, eV": {"HSE06": -0.55, "r²SCAN": -0.67, "PBEsol": -0.62}, "parts_of_PBEsol's_shift_eV": {"initial_state": 0.43, "final_state": -1.05}, "change_eV": {"HSE06": 1.04, "r²SCAN": 1.0, "PBEsol": 0.9}, "parts_of_PBEsol's_change_eV": {"initial_state": 0.92, "final_state": -0.02}}], "near_atoms_angstrom": {"O242": [0.89, 0.37, 1.45], "Hf283": [-0.61, -0.84, 2.04], "O189": [-1.27, -1.06, -1.88], "Hf275": [1.94, 1.6, 0.24], "O281": [-2.18, -1.32, 0.6], "O126": [-1.42, 1.67, 1.52], "O196": [-0.94, 2.45, -0.93], "Si228": [-2.5, -0.82, -0.91], "Si230": [-0.79, 2.9, 0.64], "O164": [-2.9, 0.69, -1.16], "O163": [2.2, 1.69, -1.65], "O202": [3.16, -0.17, 0.7], "O167": [0.85, -2.46, -1.97], "O174": [0.78, 3.12, 0.82], "Si254": [-2.19, 1.99, -1.85], "O146": [1.01, -1.74, 2.85], "Si175": [-0.6, -2.3, -2.64], "O161": [-3.79, -1.84, -1.26]}, "PBEsol's initial-state changes of the near atoms' lines, with no hole, eV": {"O242 1s": 0.92, "Hf283 4f": 0.58, "O189 1s": 0.8, "Hf275 4f": 0.09, "O281 1s": 0.6, "O126 1s": 0.67, "O196 1s": 0.46, "Si228 2p": 0.99, "Si230 2p": 0.49, "O164 1s": 0.74, "O163 1s": 0.5, "O202 1s": 0.25, "O167 1s": 0.29, "O174 1s": 0.23, "Si254 2p": 0.48, "O146 1s": 0.25, "Si175 2p": 0.52}}, {"charge": "0", "net_spin_moment_mu_B": 0, "Fermi levels at which our DFT code's HSE06 has it lowest of the charges that stayed at the defect, in eV over the valence edge of Si where that layer comes nearest, in a gap of 1.13 eV": [0.97, 1.13], "place": "0.6 Å into the amorphous SiO₂ from interface 2", "atoms_with_a_hole": [{"atom": "Si228", "which": "1.5 Å from the defect's centre", "place": "1.1 Å into the amorphous SiO₂ from interface 2", "bonds_angstrom": {"O189": 1.627, "O164": 1.641, "O281": 1.712}, "bond_angles_degrees": [96, 105, 107], "iao_charge": 1.03, "Si 2p shift, eV": {"HSE06": 1.99, "r²SCAN": 2.04, "PBEsol": 1.84}, "parts_of_PBEsol's_shift_eV": {"initial_state": 0.5, "final_state": 1.34}, "change_eV": {"HSE06": -1.51, "r²SCAN": -1.54, "PBEsol": -1.35}, "parts_of_PBEsol's_change_eV": {"initial_state": -0.76, "final_state": -0.59}, "size_check_eV": 0.0}, {"atom": "Hf283", "which": "2.3 Å from the defect's centre", "place": "1.4 Å into the amorphous HfO₂ from interface 2", "bonds_angstrom": {"O250": 1.972, "O146": 2.001, "O242": 2.04, "O210": 2.181, "O281": 2.219}, "iao_charge": 1.43, "Hf 4f shift, eV": {"HSE06": -0.01, "r²SCAN": -0.02, "PBEsol": 0.01}, "parts_of_PBEsol's_shift_eV": {"initial_state": 0.21, "final_state": -0.2}, "change_eV": {"HSE06": -0.41, "r²SCAN": -0.41, "PBEsol": -0.36}, "parts_of_PBEsol's_change_eV": {"initial_state": -0.13, "final_state": -0.23}, "size_check_eV": 0.0}, {"atom": "O161", "which": "4.9 Å from the defect's centre", "place": "2.0 Å into the amorphous SiO₂ from interface 2", "bonds_angstrom": {"Si277": 1.619, "Hf278": 1.947}, "bond_angles_degrees": [144], "iao_charge": -0.83, "O 1s shift, eV": {"HSE06": -1.13, "r²SCAN": -1.12, "PBEsol": -1.06}, "parts_of_PBEsol's_shift_eV": {"initial_state": -0.43, "final_state": -0.63}, "change_eV": {"HSE06": -0.1, "r²SCAN": -0.09, "PBEsol": -0.08}, "parts_of_PBEsol's_change_eV": {"initial_state": -0.07, "final_state": -0.01}, "size_check_eV": -0.01}, {"atom": "O242", "which": "2.2 Å from the defect's centre", "place": "1.3 Å into the amorphous HfO₂ from interface 2", "bonds_angstrom": {"Hf275": 2.007, "Hf283": 2.04, "Hf274": 2.041}, "bond_angles_degrees": [103, 105, 132], "iao_charge": -0.71, "O 1s shift, eV": {"HSE06": -1.34, "r²SCAN": -1.42, "PBEsol": -1.29}, "parts_of_PBEsol's_shift_eV": {"initial_state": -0.19, "final_state": -1.1}, "change_eV": {"HSE06": 0.25, "r²SCAN": 0.25, "PBEsol": 0.23}, "parts_of_PBEsol's_change_eV": {"initial_state": 0.3, "final_state": -0.07}, "size_check_eV": 0.02}], "near_atoms_angstrom": {"Si228": [-1.33, -0.37, -0.48], "O242": [1.03, 0.56, 1.9], "Hf283": [-0.39, -0.9, 2.05], "Hf275": [1.82, 1.51, 0.33], "O281": [-2.13, -1.29, 0.72], "O189": [-1.45, -1.27, -1.84], "O164": [-2.37, 0.8, -0.96], "O126": [-1.33, 2.06, 1.47], "O163": [2.09, 1.6, -1.6], "O202": [3.11, -0.23, 0.71], "O196": [-0.86, 2.92, -1.01], "Si230": [-0.68, 3.23, 0.58], "O167": [0.77, -2.52, -2.09], "Si254": [-2.05, 2.13, -1.8], "O174": [0.91, 3.3, 0.82], "O146": [1.21, -1.84, 2.8], "Si175": [-0.7, -2.33, -2.73], "O161": [-4.06, -2.28, -1.38]}, "PBEsol's initial-state changes of the near atoms' lines, with no hole, eV": {"Si228 2p": -0.76, "O242 1s": 0.3, "Hf283 4f": -0.13, "Hf275 4f": 0.01, "O281 1s": -0.23, "O189 1s": -0.38, "O164 1s": -0.37, "O126 1s": 0.01, "O163 1s": 0.1, "O202 1s": -0.01, "O196 1s": -0.04, "Si230 2p": 0.01, "O167 1s": -0.11, "Si254 2p": -0.15, "O174 1s": 0.08, "O146 1s": -0.02, "Si175 2p": -0.17}}], "agreement_of_the_functionals_on_the_changes": {"margin": 0.1, "all methods": {"on_each_atom's_sign": {"agree": 7, "disagree": 0, "too_close_to_tell": 1}, "on_each_pair's_order": {"agree": 28, "disagree": 0}}, "r²SCAN against HSE06": {"on_each_atom's_sign": {"agree": 7, "disagree": 0, "too_close_to_tell": 1}, "on_each_pair's_order": {"agree": 28, "disagree": 0}, "mean_difference": -0.035, "mean_absolute_difference_as_percent_of_the_mean_size": 3.7, "mean_absolute_difference_in_changes_between_atoms_as_percent_of_their_mean_size": 3.2}, "PBEsol against HSE06": {"on_each_atom's_sign": {"agree": 7, "disagree": 0, "too_close_to_tell": 1}, "on_each_pair's_order": {"agree": 28, "disagree": 0}, "mean_difference": -0.0587, "mean_absolute_difference_as_percent_of_the_mean_size": 11.6, "mean_absolute_difference_in_changes_between_atoms_as_percent_of_their_mean_size": 11.0}}, "median minutes for one hole on 32 CPUs, with each functional starting from the last one's orbitals": {"PBEsol": 9.7, "r²SCAN": 9.2, "HSE06": 59.4}, "run_times": ["single points of the ground state in VASP, in PBEsol, then r²SCAN, then HSE06, 3 runs (289 to 290 atoms): 4,488 to 6,382 s each on 32 vCPUs (AMD EPYC, Intel Xeon).", "single points with a core hole in VASP, in PBEsol, then r²SCAN, then HSE06, 25 runs (289 to 290 atoms): 3,215 to 10,015 s each on 32 vCPUs (AMD EPYC, Intel Xeon).", "single points with a core hole and no empty bands in VASP, from PBEsol's ground state, in PBEsol, then r²SCAN, then HSE06, 6 runs (289 to 290 atoms): 10,421 to 21,162 s each on 32 vCPUs (AMD EPYC, Intel Xeon).", "single points with a core hole and no empty bands in VASP, from PBEsol's ground state, in PBEsol, then r²SCAN, 2 runs (289 atoms): 1,307 to 1,359 s each on 32 vCPUs (AMD EPYC)."]}